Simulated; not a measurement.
{"formula": "Co2N", "space_group": "P-31m", "property": "orbital make-up of the electronic states", "method": {"name": "r²SCAN, with Löwdin's projections of the states", "program": "our DFT code", "known_error": "In our tests on 61 crystals, our DFT code and VASP agreed within 0.05 eV on a centre and 1 point on a share nine times in ten, but another choice of orbitals often changes a share by 10 to 60% of itself, and typically moves a centre by 0.1 eV, or by 0.3 for an early metal's d and 0.7 for a metal's p."}, "notes": ["Our DFT code projects the states on free atoms' orbitals, made orthogonal by Löwdin's method, and our own script averages over energy, so counts and shares are approximate.", "A shell's centre is the mean energy of the middle 80% of its filled states, over all its element's atoms, and its marks are the means around their 10% and 90% points. Its count includes its share of the bonds, so a formally empty shell has one too.", "What a shell has below the lowest energy that is counted, as in the 2s bands of N, O and F, is left out, so its count can be short.", "Energies are from the Fermi level, and states are counted down to −12 eV. A shell may have gaps between its marks, so its centre is a mean and needn't be a level. Weight in a distant band can pull a mark far out, and the centre too.", "Densities of states are of both spins, and are converged to about 5%, except beside narrow peaks and in dips. Those at the Fermi level are averaged over about 0.1 eV, so beside a steep edge they take in its tail.", "The rest of the states lies in shells that aren't named, such as most elements' outer s, or in no orbital, as between the atoms. Most metals' empty p shells aren't projected on, so their neighbours' counts and shares take in part of that weight.", "The remaining notes are on the crystal's structure and ground state.", "r²SCAN can give a metal moments that are too large, or that the real one lacks, and can choose the wrong order.", "r²SCAN puts the magnetic metals Cr, Fe and Co too low in energy beside many of their compounds, so this crystal's energy above the hull may be too high."], "caution": "The crystal's structure or ground state is in some doubt; see the notes after the results.", "structure": {"cell": {"a": 4.651, "c": 4.342}, "sites": [["Co", "6k", 0.3332, 0, 0.2448], ["N", "1a", 0, 0, 0], ["N", "2d", "1/3", "2/3", 0.5]], "relaxed_in": "r²SCAN", "starting_structure": "a calculated one from the Open Quantum Materials Database"}, "values": {"filled_shells": {"Co 3d": {"electrons_per_atom": 7.7, "centre_eV": -2.32, "lower_mark_eV": -5.6, "upper_mark_eV": -0.6}, "N 2p": {"electrons_per_atom": 4.2, "centre_eV": -7.17, "lower_mark_eV": -8.6, "upper_mark_eV": -3.8}}, "states_at_the_fermi_level_per_eV_per_atom": 0.9, "mean_states_per_eV_per_atom_in_ranges_from_the_fermi_level": {"−1.5 to 0 eV": 1.24, "−0.3 to 0 eV": 0.96, "0 to 0.3 eV": 0.8, "0 to 1.5 eV": 0.75}, "shares_at_the_fermi_level_percent": {"Co 3d": 89, "N 2p": 7, "the rest": 3}, "states_at_the_fermi_level_per_eV_per_atom_of_its_element": {"Co 3d": 1.21, "N 2p": 0.2}}, "ground_state": {"method": "r²SCAN", "program": "our DFT code", "energy_above_hull_meV_per_atom": 208, "magnetic_order": "antiferromagnetic"}, "notes_on_the_results": {"notes": ["Within 1.5 eV of the Fermi level the density of states, per eV and atom and averaged over about 0.1 eV, is highest (2.01) at −1.35 eV. It stays above half of that from −2.38 to −0.73 eV, which reaches beyond those 1.5 eV. Within 1.5 eV of the Fermi level it is lowest (0.35) at +1.20 eV.", "The remaining notes are on the crystal's structure and ground state.", "Another structure of this formula, a measured one (COD 1528414) in space group Pnnm, lies 11 meV per atom below the crystal."]}, "run_times": {"this_property": ["Our DFT code, r²SCAN single point with density of states (18 atoms, 324 k-points, 2,048-point k-mesh for the density of states, spin-polarised): 46 s on 16 vCPUs (AMD EPYC)."]}}